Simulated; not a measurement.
{"formula": "La2MgTiO6", "space_group": "P2_1/c", "property": "point defect", "of": {"defect": "La on Mg's site"}, "method": {"name": "HSE06 supercell at one k-point, with the atoms held where r²SCAN left them after a search in PBEsol, and corrected for its size", "program": "VASP 6.6.1, with our DFT code for the band gap and the permittivities, and pydefect 0.10.1 for the correction", "known_error": "This sort of defect wasn't checked systematically, but donors' levels deeper than 0.1 eV were 0.3 eV from measured ones on average, and anion vacancies' 0.5 eV."}, "notes": ["Charges from +1 to −1 were calculated, in a supercell of 80 atoms whose images lie 11.1 Å apart. There, at one mean-value k-point, away from Γ, VASP relaxed ten defect structures with PBEsol, and then, with r²SCAN, the best at each charge that the defect held. A relaxation stops, often at its first step in the second functional, once it is predicted to gain under 4 meV more in the first or 8 meV in the second, and that gain is counted. One that runs out of steps may have up to 50 meV left. The size correction (after Kumagai and Oba) uses a static permittivity of 30 to 33 by axis.", "Only the nearest neighbours are listed, so longer bonds may be left out.", "In such a compound of Ti, HSE06's gap may be too wide as well as too narrow, and the levels' depths err with it.", "The remaining notes are on the crystal's structure and ground state.", "In a wide-gap oxide of Ti, V, Nb, Ta, Mo or W, the gap in r²SCAN is typically 0 to 15% below the measured edge of absorption, by our tests."], "caution": "Some of these results are doubtful; see the notes after them.", "values": {"host_band_gap_eV": 4.94, "stable_charges": null, "transition_levels": [{"charges": "+1/0", "above_valence_band_eV": null, "below_conduction_band_eV": null}]}, "structure": {"cell": {"a": 5.559, "b": 5.587, "c": 9.624, "beta": 125.19}, "sites": [["La", "4e", 0.2562, 0.032, 0.7495], ["Mg", "2a", 0, 0, 0], ["Ti", "2d", 0.5, 0, 0.5], ["O", "4e", 0.1795, 0.0172, 0.257], ["O", "4e", 0.2635, 0.7087, 0.0404], ["O", "4e", 0.3341, 0.2212, 0.0421]], "relaxed_in": "r²SCAN", "starting_structure": "a measured one from the Crystallography Open Database"}, "ground_state": {"method": "r²SCAN", "program": "our DFT code", "energy_above_hull_meV_per_atom": 0, "magnetic_order": "none"}, "notes_on_the_results": {"notes": ["VASP then ran HSE06 on two of the defect's structures and on the perfect cell, with the atoms held. Those are the states that were stable in r²SCAN or might become so, with any other spin that lay lowest in PBEsol but that neither of the two could hold, and the hybrid hasn't tested any other charge. The valence-band top is the perfect cell's highest level, moved by r²SCAN's step from its k-point to the true top, and the gap of 4.9 eV is HSE06's by our DFT code.", "The study in r²SCAN has these doubts. An electron traps itself beside it by 0.66 eV, and in the perfect crystal by 0.62 eV, so the defect hardly binds it, and the energy and levels at a charge of 0 aren't counted. The hybrid ran only on its structures, so a level beside a charge of 0 isn't settled here either.", "As the Fermi level rises through the gap, the defect's charge seems to go from +1 to 0. (+1/0) isn't settled, and came out 4.31 eV above the valence-band top and 0.63 eV below the conduction-band bottom. No negative state was found to be stable in the gap (but no starting structure put a second electron into the first one's distortion).", "Counting from the valence-band top, the study from r²SCAN's energies, in the same gap, has (+1/0) at 4.28 eV. That study's energy at a charge of 0 isn't plain r²SCAN's, whose self-interaction tends to spread a carrier. The trapped electron's energy is taken from its orbital, as calculated in the same structure without that carrier. Not all of that study's levels are settled.", "At a charge of +1, it has 6 O at 2.27 to 2.29 Å, where Mg had 6 O at 2.07 Å. At a charge of 0, with one unpaired electron and 90% of the atoms' spin on one Ti, it has 6 O at 2.26 to 2.29 Å, where Mg had 6 O at 2.07 Å.", "With self-interaction taken out, the study in r²SCAN traps an electron 0.66 eV from the conduction-band bottom, at a charge of 0. Methods can differ by half an eV or more on such a carrier, even on one structure.", "Where La has a partly filled d or f shell, its levels are less sure, since its structures and spins come from semilocal functionals, and a hybrid too can misplace such a shell. At a charge of −1 the extra electrons spread widely from each of the search's usual starting structures that settled in PBEsol, whose conduction band lies too low. A DX centre isn't ruled out."]}, "run_times": {"this_property": ["Our DFT code, r²SCAN single point (20 atoms, 36 k-points): 18 s on 4 vCPUs (AMD EPYC).", "Our DFT code, HSE06 single point with band energies (20 atoms, 24 k-points, bands at 3 k-points): 62 s on 16 vCPUs (AMD EPYC).", "Our DFT code, r²SCAN single point with band energies (20 atoms, 72 k-points, bands at 4 k-points): 31 s on 4 vCPUs (AMD EPYC).", "Our DFT code, r²SCAN DFPT Γ-point phonons, permittivity and Born charges with their ground state (20 atoms, 36 k-points, further k-points of its own for the field's response): 52 s on 16 vCPUs (AMD EPYC).", "pydefect, finite-size charge corrections, 15 runs: 2 to 4 s each on 4 vCPUs (AMD EPYC), summing to 41 s.", "Its runs, timed or not, include those on the perfect crystal, and the semilocal search for the defect's structures."]}}